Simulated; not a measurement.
{"formula": "WO3", "space_group": "P2_12_12_1", "property": "Seebeck coefficient against doping and temperature", "of": {"carriers": "holes"}, "method": {"name": "Boltzmann equation at a constant relaxation time, on HSE06's bands with spin–orbit coupling, as our own script fitted them to its levels and r²SCAN's", "program": "The DFT code and BoltzTraP2 26.3.1", "known_error": "In our only tests with gaps over 1 eV in r²SCAN, on three oxides and TiCoSb, whose gaps reach 2.2 eV, it fell short of all 14 measured coefficients, typically by a third."}, "notes": ["BoltzTraP2 interpolated the bands from 255 k-points that symmetry leaves distinct, and misses further points near the edges by about 1 meV.", "Each mass is that of one parabolic band with as many holes and the same conductivity or Seebeck coefficient.", "While one sign of carrier conducts, the coefficient depends on how the relaxation time changes with energy, and not on its length. The second set of values has scattering in proportion to the density of states, which in doped crystals missed measurements by more, nearly always falling short, and sometimes had the wrong sign.", "Doping only moves the Fermi level in the static crystal's bands, which is crude at 10²¹ per cm³. Phonon drag and polarons are left out, and whether the crystal can be so doped or so heated isn't calculated.", "The remaining notes are on the crystal's structure and ground state.", "The gap in r²SCAN is typically 20 to 30% too narrow, by our tests."], "caution": "Some of these results are doubtful; see the notes after them.", "structure": {"cell": {"a": 5.196, "b": 5.287, "c": 7.736}, "sites": [["W", "4a", 0.2348, 0.0028, 0.0361], ["O", "4a", 0.0364, 0.2873, 0.0329], ["O", "4a", 0.0306, 0.2789, 0.467], ["O", "4a", 0.1845, 0.0078, 0.7559]], "relaxed_in": "r²SCAN", "starting_structure": "a calculated one from the Alexandria database"}, "values": {"net_doping_per_cm3": [1e+18, 1e+19, 1e+20, 1e+21], "seebeck_coefficient_microvolt_per_K": {"300 K": [706, 508, 311, 127], "600 K": [794, 596, 398, 209], "900 K": [846, 647, 449, 255]}, "seebeck_coefficient_with_scattering_by_density_of_states_microvolt_per_K": {"300 K": [672, 474, 279, 102], "600 K": [747, 549, 351, 160], "900 K": [795, 597, 399, 206]}, "seebeck_coefficient_by_axis_microvolt_per_K": {"a": {"300 K": [706, 508, 311, 124], "600 K": [782, 584, 386, 194], "900 K": [827, 629, 431, 236]}, "b": {"300 K": [706, 507, 310, 125], "600 K": [783, 585, 387, 194], "900 K": [828, 629, 431, 236]}, "c": {"300 K": [716, 520, 329, 256], "600 K": [966, 768, 570, 369], "900 K": [969, 771, 572, 364]}}, "conductivity_over_relaxation_time_1e18_per_ohm_m_s": {"300 K": [0.0098, 0.099, 0.99, 10], "600 K": [0.0099, 0.099, 0.99, 9.8], "900 K": [0.0096, 0.096, 0.96, 9.5]}, "conductivity_over_relaxation_time_by_axis_1e18_per_ohm_m_s": {"a": {"300 K": [0.013, 0.13, 1.3, 14], "600 K": [0.013, 0.13, 1.3, 13], "900 K": [0.012, 0.12, 1.2, 11]}, "b": {"300 K": [0.015, 0.15, 1.6, 16], "600 K": [0.015, 0.15, 1.5, 15], "900 K": [0.014, 0.14, 1.3, 13]}, "c": {"300 K": [0.00071, 0.0071, 0.07, 0.65], "600 K": [0.0019, 0.019, 0.19, 2.5], "900 K": [0.0037, 0.037, 0.37, 4.3]}}, "fermi_level_below_the_valence_band_top_eV": {"300 K": [-0.15, -0.09, -0.03, 0.06], "600 K": [-0.35, -0.23, -0.11, 0.03], "900 K": [-0.57, -0.39, -0.21, -0.02]}, "conductivity_mass_in_electron_masses": {"300 K": [2.9, 2.9, 2.9, 2.8], "600 K": [2.9, 2.9, 2.9, 2.9], "900 K": [2.9, 2.9, 2.9, 3.0]}, "seebeck_mass_in_electron_masses": {"300 K": [5.2, 5.2, 5.2, 4.9], "600 K": [5.1, 5.1, 5.1, 5.2], "900 K": [5.1, 5.1, 5.1, 5.1]}, "highest_power_factor_over_relaxation_time_1e10_W_per_m_K2_s": {"300 K": 16, "600 K": 43, "900 K": 62}, "doping_at_that_power_factor_per_cm3": {"300 K": 8e+20, "600 K": 1e+21, "900 K": 1e+21}, "seebeck_coefficient_at_that_power_factor_microvolt_per_K": {"300 K": 147, "600 K": 209, "900 K": 255}, "gap_of_these_bands_eV": 3.05}, "ground_state": {"method": "r²SCAN", "program": "dft", "energy_above_hull_meV_per_atom": 0, "magnetic_order": "none"}, "notes_on_the_results": {"notes": ["The bands are r²SCAN's, corrected by a fit to HSE06's own levels at 40 k-points. Near the edges the fit misses a point that is left out of it by about 2 meV, on average.", "The bands have a gap of 3.05 eV, against a gap of 2.15 eV in r²SCAN with spin–orbit coupling.", "Within 0.3 eV of their top, the valence bands have maxima at Γ (one valley), at the zone-boundary point k = (0, 0, 0.5) (one valley, 0.01 eV lower), at Γ (one valley, 0.13 eV lower) and at the zone-boundary point k = (0.5, 0.5, 0) (one valley, 0.19 eV lower). Here k is in the reciprocal axes of the conventional cell. Valleys with a barrier of under 15 meV between them count as one.", "The values without an axis are for grains of all orientations side by side. It can conduct under 5% as well along c as it does at best, so the coefficient there is of little use.", "The highest power factor is sought among the dopings of 10¹⁷ to 10²¹ per cm³ that give the coefficient the carriers' own sign, and leave the Fermi level within 0.5 eV of the gap. At 600 and 900 K it is still rising at one of those limits."]}, "run_times": {"this_property": ["r²SCAN+SOC single point with band energies, 6 runs (16 atoms, 54 k-points): from 12 s (bands at 3 k-points) to 40 s (bands at 108 k-points) on 16 vCPUs (AMD EPYC), summing to 2.7 min.", "Gaussian-process model of a hybrid's correction to the bands, 3 runs: 1 to 3 s each on 4 vCPUs (AMD EPYC), summing to 6 s.", "HSE06+SOC single point with band energies, 2 runs (16 atoms, 24 k-points, light settings): 3.6 min (bands at 12 k-points) and 4.0 min (bands at 18 k-points) on 16 vCPUs (AMD EPYC).", "BoltzTraP2, band interpolation and Boltzmann transport (16 atoms, 32 bands, 255 irreducible k-points): 7 s on 4 vCPUs (AMD EPYC).", "BoltzTraP2, band interpolation and search for valleys (16 atoms, 32 bands, 255 irreducible k-points): 4 s on 4 vCPUs (AMD EPYC).", "Together these used 2.8 vCPU-hours."]}}